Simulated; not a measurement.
{"material": "Ni(111) on ZnF₂(100) (rutile structure)", "family": "metal films on oxides and halides", "design": {"metal": "Ni(111)", "substrate": "ZnF2(100)"}, "interface": "Ni(111) on ZnF₂(100) (rutile structure)", "metal_structure": "fcc", "model": "A clean film on a clean face, at 0 K. It is strained to a common cell with at least six of its atoms to a layer, and never to a smaller one or a multiple of that, even where the two lattices match, so it usually meets the face at many different sites. The work of adhesion is the work to part them, or twice the metal's surface energy if that is less. The contact angle follows from it by the Young–Dupré equation.", "method": "r²SCAN+rVV10 with PAW at 450 eV, in the DFT code. The learned potential PET-MAD searched for the face's reconstruction and the film's placing, and DFT relaxed the lowest that it found, with the ceramic's lower half held and the film's outer layers rigid. There is no dipole correction. Each material's crystal and surface energy, and an insulator's band edges, were calculated once beforehand, and aren't among this design's timed runs.", "check_against_measurements": {"summary": "The work of adhesion was compared with published wetting, mostly read at second hand (Harding 1970, Ogino 1973, Li 1992, Gladkikh 2015, and others). Nearly all is of liquid drops, whose works were divided by 0.78, the median ratio of the liquids' measured tensions to the calculated surface energies. On 46 pairs, changes were 0.73 J/m² off, against 0.84 for predicting none, but changes of substrate alone were no better than predicting none, and Fe, Co and Ni on silica came out about 1 J/m² too low. So the least change is supported only for a change of metal. A single contact angle, fitted to all pairs, does better, at 0.60. Pairs that reacted in the laboratory were left out, though some are allowed here, such as Ti on MgO. The angle was not scored, and the height and the barrier are unchecked. Three pairs that were found later, on Y₂O₃ and BaTiO₃, were missed by 0.4 to 0.6 J/m², and leave those figures nearly as they are. Only 16 of the listed crystals were compared, so the rest are unchecked, as are films of Sb, Bi and compounds.", "properties": {"work of adhesion": {"bar": "missed, with an error in a change of 0.73 J/m² where at most 0.45 was allowed, and 73% of signs right where 80% were needed", "least_change_taken_as_resolved": "0.8 J/m²"}}, "failed": {"a work of adhesion's change between two substrates": "an error in a change of 0.68 J/m², against a bar of 0.45 and 0.60 for predicting no change"}}, "known_limit": "The work to part is the strained film's, while the metal's surface energy is the unstrained one. The contact angle, the cap on the work of adhesion and any interface energy therefore mix the two, and may be biased where the strain changes the film's area by over 5%, as it does in this cell. The size of that bias wasn't calculated.", "warnings": ["The pair was screened for reactions by a potential with no spin, which can miss this metal's."], "work_of_adhesion_J_per_m2": 0.72, "work_to_part_J_per_m2": 0.72, "work_to_part_before_sides_relax_J_per_m2": 1.43, "work_to_part_by_PET_MAD_J_per_m2": 0.43, "given_back_as_sides_relax_J_per_m2": {"film": 0.05, "ceramic": 0.66}, "contact_angle_degrees": 135, "metal_surface_energy_J_per_m2": 2.47, "ceramic_surface_energy_mean_of_both_faces_J_per_m2": 0.8, "first_layer_above_highest_ceramic_atom_angstrom": 1.98, "first_layer_to_nearest_ceramic_atom": {"Ni–F": {"least_angstrom": 1.99, "mean_angstrom": 2.59, "film_atoms": 12, "film_atoms_near_the_least": 4, "near_means_within_angstrom": 0.35}, "Ni–Zn": {"least_angstrom": 2.51, "mean_angstrom": 3.04, "film_atoms": 12, "film_atoms_near_the_least": 2, "near_means_within_angstrom": 0.35}}, "in_the_top_angstrom_of_a_cell_of_the_bare_face": "1 F and 1 Zn", "area_angstrom2": 58.4, "film_principal_strains": [-0.0206, -0.0447], "angle_as_laid_between_film_shortest_in_plane_bond_and_face_shortest_repeat_degrees": 29.4, "k_mesh": [5, 2, 1], "electron_barrier_with_HSE06_edges_eV": 1.91, "ceramic_HSE06_gap_on_its_mesh_eV": 6.19, "barrier_range_over_the_middle_atoms_eV": 0.32, "barrier_definition": "The bulk's HSE06 conduction edge, lined up on the electrostatic potential at the slab's middle atoms, less the slab's r²SCAN+rVV10 Fermi level. The range is the span of those atoms' line-ups. That span is between single sites of a thin, relaxed slab, and isn't the mean's error. In 173 test designs the innermost atoms alone moved the mean by at most about 0.25 eV.", "bulk_HSE06_and_r2SCAN_edges_seconds_on_16_CPUs": 20, "crystals": ["ZnF₂ is indexed in P42/mnm, with a = 4.683 Å, c = 3.118 Å, as DFT relaxed it. It started from the Crystallography Open Database's entry 2103615, which PET-MAD relaxed first."], "structure_relaxed_by_PET_MAD": {"cell_angstrom": [[-4.683, 0.0, 0.0], [0.0, -12.474, 0.0], [0.0, 0.0, 27.78]], "elements": ["F", "F", "F", "F", "Zn", "Zn", "Zn", "Zn", "F", "F", "F", "F", "F", "F", "F", "F", "Zn", "Zn", "Zn", "Zn", "F", "F", "F", "F", "F", "F", "F", "F", "Zn", "Zn", "Zn", "Zn", "F", "F", "F", "F", "F", "F", "F", "F", "Zn", "Zn", "Zn", "Zn", "F", "F", "F", "F", "Ni", "Ni", "Ni", "Ni", "Ni", "Ni", "Ni", "Ni", "Ni", "Ni", "Ni", "Ni", "Ni", "Ni", "Ni", "Ni", "Ni", "Ni", "Ni", "Ni", "Ni", "Ni", "Ni", "Ni", "Ni", "Ni", "Ni", "Ni", "Ni", "Ni", "Ni", "Ni", "Ni", "Ni", "Ni", "Ni", "Ni", "Ni", "Ni", "Ni", "Ni", "Ni", "Ni", "Ni", "Ni", "Ni", "Ni", "Ni"], "positions_angstrom": [[-2.964, -9.359, 5.5], [-2.964, -6.24, 5.5], [-2.964, -3.122, 5.5], [-2.964, -0.004, 5.5], [-2.39, -7.799, 6.48], [-2.39, -4.681, 6.48], [-2.39, -1.563, 6.48], [-2.39, -10.918, 6.48], [-1.305, -9.356, 7.346], [-1.305, -6.238, 7.346], [-1.305, -3.12, 7.346], [-1.305, -0.001, 7.346], [-3.711, -7.797, 7.964], [-3.711, -4.678, 7.964], [-3.711, -1.56, 7.964], [-3.711, -10.915, 7.964], [-0.002, -9.356, 8.852], [-0.002, -6.237, 8.852], [-0.002, -3.119, 8.852], [-0.002, -0.0, 8.852], [-0.923, -7.796, 9.776], [-0.923, -4.678, 9.776], [-0.923, -1.559, 9.776], [-0.923, -10.914, 9.776], [-3.346, -9.363, 10.419], [-3.311, -6.235, 10.394], [-3.342, -3.111, 10.419], [-3.301, -0.001, 10.378], [-2.314, -7.782, 11.201], [-2.311, -4.689, 11.208], [-2.33, -1.538, 11.23], [-2.326, -10.937, 11.229], [-1.309, -9.349, 11.968], [-1.282, -6.239, 12.115], [-1.312, -3.119, 11.982], [-1.342, -0.005, 12.153], [-3.566, -7.79, 12.844], [-3.568, -4.685, 12.845], [-3.7, -1.484, 12.85], [-3.692, -10.993, 12.836], [0.039, -9.387, 13.425], [0.048, -6.241, 13.644], [0.034, -3.089, 13.445], [-0.126, 0.002, 13.793], [-1.022, -7.9, 14.248], [-1.021, -4.587, 14.247], [-1.311, -1.753, 14.21], [-1.294, -10.721, 14.183], [-4.076, -10.402, 16.249], [-6.425, -10.422, 16.117], [-5.243, -12.475, 16.297], [-4.075, -14.546, 16.233], [-7.62, -12.478, 16.215], [-6.431, -14.53, 16.119], [-5.286, -16.65, 16.183], [-4.095, -18.716, 16.245], [-7.636, -16.636, 16.252], [-6.469, -18.711, 16.314], [-5.28, -8.299, 16.176], [-7.635, -8.314, 16.244], [-4.114, -9.038, 18.234], [-6.45, -9.059, 18.212], [-5.272, -11.117, 18.264], [-4.092, -13.2, 18.276], [-7.606, -11.122, 18.248], [-6.439, -13.206, 18.249], [-5.263, -15.284, 18.214], [-4.106, -17.352, 18.252], [-7.595, -15.268, 18.223], [-6.446, -17.354, 18.275], [-5.276, -19.444, 18.27], [-7.618, -19.444, 18.282], [-4.099, -7.686, 20.278], [-6.44, -7.686, 20.278], [-5.27, -9.765, 20.278], [-4.099, -11.844, 20.278], [-7.611, -9.765, 20.278], [-6.44, -11.844, 20.278], [-5.27, -13.923, 20.278], [-4.099, -16.002, 20.278], [-7.611, -13.923, 20.278], [-6.44, -16.002, 20.278], [-5.27, -18.08, 20.278], [-7.611, -18.08, 20.278], [-4.099, -10.458, 22.28], [-6.44, -10.458, 22.28], [-5.27, -12.537, 22.28], [-4.099, -14.616, 22.28], [-7.611, -12.537, 22.28], [-6.44, -14.616, 22.28], [-5.27, -16.694, 22.28], [-4.099, -18.773, 22.28], [-7.611, -16.694, 22.28], [-6.44, -18.773, 22.28], [-5.27, -8.379, 22.28], [-7.611, -8.379, 22.28]]}, "structure_relaxed_by_DFT": {"cell_angstrom": [[-4.683, 0.0, 0.0], [0.0, -12.474, 0.0], [0.0, 0.0, 27.78]], "elements": ["F", "F", "F", "F", "Zn", "Zn", "Zn", "Zn", "F", "F", "F", "F", "F", "F", "F", "F", "Zn", "Zn", "Zn", "Zn", "F", "F", "F", "F", "F", "F", "F", "F", "Zn", "Zn", "Zn", "Zn", "F", "F", "F", "F", "F", "F", "F", "F", "Zn", "Zn", "Zn", "Zn", "F", "F", "F", "F", "Ni", "Ni", "Ni", "Ni", "Ni", "Ni", "Ni", "Ni", "Ni", "Ni", "Ni", "Ni", "Ni", "Ni", "Ni", "Ni", "Ni", "Ni", "Ni", "Ni", "Ni", "Ni", "Ni", "Ni", "Ni", "Ni", "Ni", "Ni", "Ni", "Ni", "Ni", "Ni", "Ni", "Ni", "Ni", "Ni", "Ni", "Ni", "Ni", "Ni", "Ni", "Ni", "Ni", "Ni", "Ni", "Ni", "Ni", "Ni"], "positions_angstrom": [[-2.964, -9.359, 5.5], [-2.964, -6.24, 5.5], [-2.964, -3.122, 5.5], [-2.964, -0.004, 5.5], [-2.39, -7.799, 6.48], [-2.39, -4.681, 6.48], [-2.39, -1.563, 6.48], [-2.39, -10.918, 6.48], [-1.305, -9.356, 7.346], [-1.305, -6.238, 7.346], [-1.305, -3.12, 7.346], [-1.305, -0.001, 7.346], [-3.711, -7.797, 7.964], [-3.711, -4.678, 7.964], [-3.711, -1.56, 7.964], [-3.711, -10.915, 7.964], [-0.002, -9.356, 8.852], [-0.002, -6.237, 8.852], [-0.002, -3.119, 8.852], [-0.002, -0.0, 8.852], [-0.923, -7.796, 9.776], [-0.923, -4.678, 9.776], [-0.923, -1.559, 9.776], [-0.923, -10.914, 9.776], [-3.315, -9.359, 10.36], [-3.285, -6.24, 10.337], [-3.32, -3.116, 10.362], [-3.273, 0.001, 10.321], [-2.318, -7.783, 11.231], [-2.319, -4.698, 11.224], [-2.328, -1.538, 11.244], [-2.328, -10.935, 11.249], [-1.29, -9.35, 11.933], [-1.286, -6.238, 12.088], [-1.292, -3.127, 11.922], [-1.325, -0.002, 12.115], [-3.63, -7.794, 12.795], [-3.618, -4.688, 12.793], [-3.708, -1.502, 12.77], [-3.716, -10.972, 12.769], [0.015, -9.388, 13.455], [0.015, -6.241, 13.7], [0.023, -3.093, 13.424], [-0.095, 0.001, 13.799], [-1.15, -7.91, 14.173], [-1.122, -4.559, 14.174], [-1.331, -1.757, 14.118], [-1.347, -10.732, 14.125], [-4.109, -10.405, 16.179], [-6.452, -10.436, 16.057], [-5.27, -12.49, 16.263], [-4.102, -14.559, 16.184], [-7.652, -12.493, 16.161], [-6.453, -14.543, 16.038], [-5.306, -16.667, 16.111], [-4.105, -18.724, 16.202], [-7.652, -16.644, 16.178], [-6.477, -18.729, 16.256], [-5.298, -8.309, 16.095], [-7.652, -8.326, 16.164], [-4.121, -9.045, 18.152], [-6.46, -9.054, 18.159], [-5.287, -11.116, 18.219], [-4.111, -13.204, 18.241], [-7.623, -11.121, 18.175], [-6.462, -13.199, 18.185], [-5.284, -15.281, 18.16], [-4.116, -17.351, 18.194], [-7.617, -15.273, 18.156], [-6.456, -17.353, 18.219], [-5.285, -19.441, 18.209], [-7.626, -19.444, 18.231], [-4.11, -7.676, 20.236], [-6.451, -7.676, 20.236], [-5.28, -9.755, 20.236], [-4.11, -11.834, 20.236], [-7.622, -9.755, 20.236], [-6.451, -11.834, 20.236], [-5.28, -13.913, 20.236], [-4.11, -15.992, 20.236], [-7.622, -13.913, 20.236], [-6.451, -15.992, 20.236], [-5.28, -18.071, 20.236], [-7.622, -18.071, 20.236], [-4.11, -10.448, 22.238], [-6.451, -10.448, 22.238], [-5.28, -12.527, 22.238], [-4.11, -14.606, 22.238], [-7.622, -12.527, 22.238], [-6.451, -14.606, 22.238], [-5.28, -16.685, 22.238], [-4.11, -18.764, 22.238], [-7.622, -16.685, 22.238], [-6.451, -18.764, 22.238], [-5.28, -8.369, 22.238], [-7.622, -8.369, 22.238]]}, "run_times": ["search of a film's placings with PET-MAD (96 atoms): 91 s on 16 vCPUs (AMD EPYC).", "r²SCAN+rVV10 relaxation of a slab, 5 runs (48 to 96 atoms): 22 to 1,184 s each on 16 vCPUs (AMD EPYC, Intel Xeon).", "r²SCAN+rVV10 levels of a slab (96 atoms): 244 s on 16 vCPUs (Intel Xeon)."]}